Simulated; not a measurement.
{"material": "amorphous La₀.₆Tm₀.₄O₁.₅ on 4H-SiC", "family": "amorphous insulators on GaN and silicon carbide", "design": {"channel": "4H-SiC", "host": "La", "guest": "Tm", "share": 0.4, "nitrogen": 0}, "what": "one periodic stack of partly crystallised La₀.₆Tm₀.₄O₁.₅ and 4H-SiC(0001), with two interfaces", "formula": "La20Tm14C120H24O63Si120", "method": "Quenched from the melt with the learned potential PET-MAD, and partly relaxed in r²SCAN (our DFT code) with the channel's inner planes held. The barriers use this stack's line-up, HSE06 edges for the channel, and dielectric-dependent PBE0 edges for the vibrating glass. The channel is two mirrored halves, whose backs are capped with hydrogen and face each other across a gap.", "check_against_measurements": {"summary": "Barriers for holes were compared with 18 photoemission values from three groups, mostly of simple oxides on GaN. A change of insulator within one group's values was 0.63 eV off, against 1.03 eV for predicting no change, but among the metal oxides alone it was hardly better than predicting no change. Barriers for electrons failed the same check (1.6 eV off, no better than no change), and oxynitrides, the interface's own dipole and the other properties are unchecked.", "properties": {"barrier for holes": {"bar": "missed, with an error in a change of 0.63 eV, where 0.5 was allowed and predicting no change gives 1.03", "least_change_taken_as_resolved": "0.65 eV"}}, "failed": {"barrier for electrons": "an error in a change of 1.63 eV, against a bar of 0.50 and 1.60 for predicting no change"}}, "known_limit": "Against 12 measured cases on GaN and SiC, ten of this method's conduction edges were within about 0.8 eV, as often high as low. MgO's was about 3 eV too low, and that of an oxide of Al and Ti 1.5 eV too high. So a change in the barrier for electrons between insulators was no better than predicting none. Where our DFT code holds a lanthanide's 4f shell in the core, it uses pslibrary's PAW files with an added f projector. That projector was set by agreement with VASP, so a repeat in VASP isn't wholly independent.", "caveats": ["The learned potential treated Tm as Lu. DFT has Tm with its 4f shell in the core, so the edges leave out any 4f levels.", "By our own rule, a cell is partly crystallised if its cations' strongest Bragg peak is over half a perfect crystal's. Glassy ones have 0.15 to 0.4 of it, and some lie between.", "The hybrid's gaps of these glasses can miss those of real films by about 2 eV either way. Silica's is 9.9 eV against a measured 8.9 (Afanas'ev and Stesmans, 2000), and MgO's barriers on GaN are 2.3 eV for holes and 0.1 for electrons, against a measured 1.2 and 2.8 (Supardan and colleagues, 2019)."], "quench_ps": 13.8, "partly_crystallised": true, "strongest_bragg_peak_of_the_cations": 0.655, "barriers_ev": {"electrons": -0.055, "holes": 2.298}, "r2scan_gap_at_one_k_point_ev": 1.615, "largest_force_left_ev_angstrom": 0.103, "structure_from_learned_potential": {"lattice_angstrom": [[9.228, 5.328, 0.0], [-9.228, 5.328, 0.0], [0.0, 0.0, 45.334]], "sites_fractional": [["Si", 0.9968, 0.4991, 0.6048], ["Si", 0.1646, 0.8301, 0.6046], ["Si", 0.0103, 0.0044, 0.6037], ["Si", 0.1678, 0.3334, 0.6043], ["Si", 0.3261, 0.6606, 0.6031], ["Si", 0.3372, 0.1762, 0.604], ["Si", 0.4992, 0.5057, 0.6026], ["Si", 0.6599, 0.8315, 0.6057], ["Si", 0.4945, 0.9973, 0.6063], ["Si", 0.6658, 0.338, 0.6062], ["Si", 0.8312, 0.6731, 0.6051], ["Si", 0.8344, 0.1667, 0.6069], ["C", 0.1623, 0.6649, 0.5901], ["C", 0.3315, 0.0019, 0.5918], ["C", 0.1699, 0.1702, 0.5894], ["C", 0.3309, 0.4989, 0.5891], ["C", 0.4955, 0.8327, 0.5911], ["C", 0.5032, 0.3386, 0.5902], ["C", 0.6663, 0.6713, 0.5901], ["C", 0.8345, 0.9995, 0.5928], ["C", 0.6655, 0.1669, 0.5931], ["C", 0.8314, 0.5031, 0.5917], ["C", 0.0009, 0.834, 0.5904], ["C", 0.998, 0.3323, 0.5914], ["Si", 0.1655, 0.6663, 0.5488], ["Si", 0.333, 0.0002, 0.5495], ["Si", 0.1673, 0.1673, 0.5485], ["Si", 0.3327, 0.4995, 0.5483], ["Si", 0.4994, 0.8334, 0.5493], ["Si", 0.5008, 0.3341, 0.5488], ["Si", 0.6669, 0.6679, 0.5488], ["Si", 0.8334, 1.0, 0.5499], ["Si", 0.6665, 0.1668, 0.5501], ["Si", 0.8327, 0.5004, 0.5495], ["Si", 0.0001, 0.8332, 0.5489], ["Si", 0.9992, 0.3328, 0.5494], ["C", 0.1667, 0.5, 0.5352], ["C", 0.3333, 0.8333, 0.5352], ["C", 0.1667, 1.0, 0.5352], ["C", 0.3333, 0.3333, 0.5352], ["C", 0.5, 0.6667, 0.5352], ["C", 0.5, 0.1667, 0.5352], ["C", 0.6667, 0.5, 0.5352], ["C", 0.8333, 0.8333, 0.5352], ["C", 0.6667, 1.0, 0.5352], ["C", 0.8333, 0.3333, 0.5352], ["C", 0.0, 0.6667, 0.5352], ["C", 0.0, 0.1667, 0.5352], ["Si", 0.1667, 0.5, 0.4934], ["Si", 0.3333, 0.8333, 0.4934], ["Si", 0.1667, 1.0, 0.4934], ["Si", 0.3333, 0.3333, 0.4934], ["Si", 0.5, 0.6667, 0.4934], ["Si", 0.5, 0.1667, 0.4934], ["Si", 0.6667, 0.5, 0.4934], ["Si", 0.8333, 0.8333, 0.4934], ["Si", 0.6667, 1.0, 0.4934], ["Si", 0.8333, 0.3333, 0.4934], ["Si", 0.0, 0.6667, 0.4934], ["Si", 0.0, 0.1667, 0.4934], ["C", 0.1667, 0.6667, 0.4795], ["C", 0.3333, 0.0, 0.4795], ["C", 0.1667, 0.1667, 0.4795], ["C", 0.3333, 0.5, 0.4795], ["C", 0.5, 0.8333, 0.4795], ["C", 0.5, 0.3333, 0.4795], ["C", 0.6667, 0.6667, 0.4795], ["C", 0.8333, 0.0, 0.4795], ["C", 0.6667, 0.1667, 0.4795], ["C", 0.8333, 0.5, 0.4795], ["C", 0.0, 0.8333, 0.4795], ["C", 0.0, 0.3333, 0.4795], ["Si", 0.1667, 0.6667, 0.4379], ["Si", 0.3333, 0.0, 0.4379], ["Si", 0.1667, 0.1667, 0.4379], ["Si", 0.3333, 0.5, 0.4379], ["Si", 0.5, 0.8333, 0.4379], ["Si", 0.5, 0.3333, 0.4379], ["Si", 0.6667, 0.6667, 0.4379], ["Si", 0.8333, 0.0, 0.4379], ["Si", 0.6667, 0.1667, 0.4379], ["Si", 0.8333, 0.5, 0.4379], ["Si", 0.0, 0.8333, 0.4379], ["Si", 0.0, 0.3333, 0.4379], ["C", 1.0, 0.5, 0.4241], ["C", 0.1667, 0.8333, 0.4241], ["C", 0.0, 0.0, 0.4241], ["C", 0.1667, 0.3333, 0.4241], ["C", 0.3333, 0.6667, 0.4241], ["C", 0.3333, 0.1667, 0.4241], ["C", 0.5, 0.5, 0.4241], ["C", 0.6667, 0.8333, 0.4241], ["C", 0.5, 1.0, 0.4241], ["C", 0.6667, 0.3333, 0.4241], ["C", 0.8333, 0.6667, 0.4241], ["C", 0.8333, 0.1667, 0.4241], ["Si", 1.0, 0.5, 0.3823], ["Si", 0.1667, 0.8333, 0.3823], ["Si", 0.0, 0.0, 0.3823], ["Si", 0.1667, 0.3333, 0.3823], ["Si", 0.3333, 0.6667, 0.3823], ["Si", 0.3333, 0.1667, 0.3823], ["Si", 0.5, 0.5, 0.3823], ["Si", 0.6667, 0.8333, 0.3823], ["Si", 0.5, 1.0, 0.3823], ["Si", 0.6667, 0.3333, 0.3823], ["Si", 0.8333, 0.6667, 0.3823], ["Si", 0.8333, 0.1667, 0.3823], ["C", 0.1667, 0.6667, 0.3684], ["C", 0.3333, 0.0, 0.3684], ["C", 0.1667, 0.1667, 0.3684], ["C", 0.3333, 0.5, 0.3684], ["C", 0.5, 0.8333, 0.3684], ["C", 0.5, 0.3333, 0.3684], ["C", 0.6667, 0.6667, 0.3684], ["C", 0.8333, 0.0, 0.3684], ["C", 0.6667, 0.1667, 0.3684], ["C", 0.8333, 0.5, 0.3684], ["C", 0.0, 0.8333, 0.3684], ["C", 0.0, 0.3333, 0.3684], ["H", 0.1667, 0.6667, 0.3448], ["H", 0.3333, 0.0, 0.3448], ["H", 0.1667, 0.1667, 0.3448], ["H", 0.3333, 0.5, 0.3448], ["H", 0.5, 0.8333, 0.3448], ["H", 0.5, 0.3333, 0.3448], ["H", 0.6667, 0.6667, 0.3448], ["H", 0.8333, 0.0, 0.3448], ["H", 0.6667, 0.1667, 0.3448], ["H", 0.8333, 0.5, 0.3448], ["H", 0.0, 0.8333, 0.3448], ["H", 0.0, 0.3333, 0.3448], ["Si", 0.0021, 0.4989, 0.9993], ["Si", 0.1646, 0.8306, 0.9979], ["Si", 0.0026, 0.0012, 0.9984], ["Si", 0.1677, 0.3352, 0.9999], ["Si", 0.3373, 0.6738, 0.0015], ["Si", 0.3332, 0.1682, 0.9985], ["Si", 0.5014, 0.5041, 0.9987], ["Si", 0.6674, 0.8356, 0.0005], ["Si", 0.4973, 0.0015, 0.001], ["Si", 0.666, 0.3332, 0.9987], ["Si", 0.8343, 0.6656, 0.0008], ["Si", 0.8275, 0.1646, 0.9991], ["C", 0.1665, 0.6677, 0.014], ["C", 0.329, 0.9995, 0.0134], ["C", 0.1673, 0.1677, 0.0134], ["C", 0.3347, 0.5026, 0.0137], ["C", 0.5034, 0.8381, 0.0153], ["C", 0.4994, 0.3353, 0.013], ["C", 0.6672, 0.6674, 0.014], ["C", 0.8363, 0.0021, 0.0133], ["C", 0.6652, 0.1677, 0.0142], ["C", 0.834, 0.4985, 0.0138], ["C", 0.0009, 0.8345, 0.0134], ["C", 0.9981, 0.3307, 0.0135], ["Si", 0.1663, 0.6671, 0.0553], ["Si", 0.3319, 0.9998, 0.055], ["Si", 0.1668, 0.1666, 0.055], ["Si", 0.3336, 0.5001, 0.0553], ["Si", 0.5012, 0.8344, 0.056], ["Si", 0.4998, 0.3336, 0.0548], ["Si", 0.6665, 0.667, 0.0555], ["Si", 0.8336, 1.0, 0.0551], ["Si", 0.6667, 0.1672, 0.0554], ["Si", 0.8334, 0.4994, 0.0552], ["Si", 0.0006, 0.8339, 0.055], ["Si", 0.9994, 0.3326, 0.0551], ["C", 0.1667, 0.5, 0.0693], ["C", 0.3333, 0.8333, 0.0693], ["C", 0.1667, 1.0, 0.0693], ["C", 0.3333, 0.3333, 0.0693], ["C", 0.5, 0.6667, 0.0693], ["C", 0.5, 0.1667, 0.0693], ["C", 0.6667, 0.5, 0.0693], ["C", 0.8333, 0.8333, 0.0693], ["C", 0.6667, 1.0, 0.0693], ["C", 0.8333, 0.3333, 0.0693], ["C", 0.0, 0.6667, 0.0693], ["C", 0.0, 0.1667, 0.0693], ["Si", 0.1667, 0.5, 0.1111], ["Si", 0.3333, 0.8333, 0.1111], ["Si", 0.1667, 1.0, 0.1111], ["Si", 0.3333, 0.3333, 0.1111], ["Si", 0.5, 0.6667, 0.1111], ["Si", 0.5, 0.1667, 0.1111], ["Si", 0.6667, 0.5, 0.1111], ["Si", 0.8333, 0.8333, 0.1111], ["Si", 0.6667, 1.0, 0.1111], ["Si", 0.8333, 0.3333, 0.1111], ["Si", 0.0, 0.6667, 0.1111], ["Si", 0.0, 0.1667, 0.1111], ["C", 0.1667, 0.6667, 0.125], ["C", 0.3333, 0.0, 0.125], ["C", 0.1667, 0.1667, 0.125], ["C", 0.3333, 0.5, 0.125], ["C", 0.5, 0.8333, 0.125], ["C", 0.5, 0.3333, 0.125], ["C", 0.6667, 0.6667, 0.125], ["C", 0.8333, 0.0, 0.125], ["C", 0.6667, 0.1667, 0.125], ["C", 0.8333, 0.5, 0.125], ["C", 0.0, 0.8333, 0.125], ["C", 0.0, 0.3333, 0.125], ["Si", 0.1667, 0.6667, 0.1666], ["Si", 0.3333, 0.0, 0.1666], ["Si", 0.1667, 0.1667, 0.1666], ["Si", 0.3333, 0.5, 0.1666], ["Si", 0.5, 0.8333, 0.1666], ["Si", 0.5, 0.3333, 0.1666], ["Si", 0.6667, 0.6667, 0.1666], ["Si", 0.8333, 0.0, 0.1666], ["Si", 0.6667, 0.1667, 0.1666], ["Si", 0.8333, 0.5, 0.1666], ["Si", 0.0, 0.8333, 0.1666], ["Si", 0.0, 0.3333, 0.1666], ["C", 1.0, 0.5, 0.1804], ["C", 0.1667, 0.8333, 0.1804], ["C", 0.0, 0.0, 0.1804], ["C", 0.1667, 0.3333, 0.1804], ["C", 0.3333, 0.6667, 0.1804], ["C", 0.3333, 0.1667, 0.1804], ["C", 0.5, 0.5, 0.1804], ["C", 0.6667, 0.8333, 0.1804], ["C", 0.5, 1.0, 0.1804], ["C", 0.6667, 0.3333, 0.1804], ["C", 0.8333, 0.6667, 0.1804], ["C", 0.8333, 0.1667, 0.1804], ["Si", 1.0, 0.5, 0.2222], ["Si", 0.1667, 0.8333, 0.2222], ["Si", 0.0, 0.0, 0.2222], ["Si", 0.1667, 0.3333, 0.2222], ["Si", 0.3333, 0.6667, 0.2222], ["Si", 0.3333, 0.1667, 0.2222], ["Si", 0.5, 0.5, 0.2222], ["Si", 0.6667, 0.8333, 0.2222], ["Si", 0.5, 1.0, 0.2222], ["Si", 0.6667, 0.3333, 0.2222], ["Si", 0.8333, 0.6667, 0.2222], ["Si", 0.8333, 0.1667, 0.2222], ["C", 0.1667, 0.6667, 0.2361], ["C", 0.3333, 0.0, 0.2361], ["C", 0.1667, 0.1667, 0.2361], ["C", 0.3333, 0.5, 0.2361], ["C", 0.5, 0.8333, 0.2361], ["C", 0.5, 0.3333, 0.2361], ["C", 0.6667, 0.6667, 0.2361], ["C", 0.8333, 0.0, 0.2361], ["C", 0.6667, 0.1667, 0.2361], ["C", 0.8333, 0.5, 0.2361], ["C", 0.0, 0.8333, 0.2361], ["C", 0.0, 0.3333, 0.2361], ["H", 0.1667, 0.6667, 0.2597], ["H", 0.3333, 0.0, 0.2597], ["H", 0.1667, 0.1667, 0.2597], ["H", 0.3333, 0.5, 0.2597], ["H", 0.5, 0.8333, 0.2597], ["H", 0.5, 0.3333, 0.2597], ["H", 0.6667, 0.6667, 0.2597], ["H", 0.8333, 0.0, 0.2597], ["H", 0.6667, 0.1667, 0.2597], ["H", 0.8333, 0.5, 0.2597], ["H", 0.0, 0.8333, 0.2597], ["H", 0.0, 0.3333, 0.2597], ["O", 0.612, 0.968, 0.8179], ["O", 0.3543, 0.7501, 0.846], ["La", 0.2378, 0.2807, 0.738], ["O", 0.8106, 0.1494, 0.9632], ["La", 0.4873, 0.4321, 0.8035], ["O", 0.4986, 0.418, 0.7499], ["O", 0.3537, 0.6975, 0.9665], ["O", 0.4108, 0.1555, 0.9022], ["O", 0.2806, 0.4165, 0.8408], ["O", 0.739, 0.6247, 0.712], ["O", 0.9856, 0.4429, 0.8243], ["O", 0.5035, 0.7572, 0.9091], ["Tm", 0.2319, 0.0122, 0.6659], ["O", 0.4835, 0.9886, 0.6429], ["O", 0.8341, 0.6619, 0.9652], ["La", 0.9633, 0.8436, 0.7406], ["O", 0.3836, 0.5196, 0.7022], ["La", 0.0009, 0.8892, 0.867], ["O", 0.82, 0.3141, 0.7024], ["La", 0.9938, 0.1779, 0.9303], ["O", 0.9915, 0.4954, 0.641], ["O", 0.1654, 0.6362, 0.6982], ["Tm", 0.735, 0.453, 0.8667], ["O", 0.306, 0.6407, 0.6385], ["O", 0.3895, 0.0066, 0.795], ["O", 0.0033, 0.1635, 0.7078], ["O", 0.6608, 0.3416, 0.6429], ["O", 0.6458, 0.8293, 0.642], ["O", 0.0412, 0.0135, 0.6396], ["La", 0.4335, 0.0271, 0.7417], ["O", 0.2019, 0.8521, 0.8812], ["O", 0.9627, 0.619, 0.7507], ["O", 0.7296, 0.4496, 0.7944], ["Tm", 0.5147, 0.3474, 0.9341], ["O", 0.3314, 0.1691, 0.9622], ["La", 0.7291, 0.4232, 0.7413], ["O", 0.7793, 0.9064, 0.7489], ["O", 0.1443, 0.4165, 0.7592], ["O", 0.6765, 0.1792, 0.757], ["La", 0.0731, 0.3844, 0.6759], ["Tm", 0.9572, 0.6187, 0.8023], ["O", 0.4, 0.4428, 0.9044], ["Tm", 0.1166, 0.3547, 0.807], ["La", 0.7744, 0.8951, 0.8066], ["O", 0.9358, 0.6444, 0.85], ["La", 0.4203, 0.7623, 0.6756], ["O", 0.7922, 0.9775, 0.9154], ["O", 0.542, 0.4337, 0.8524], ["O", 0.9256, 0.1495, 0.8057], ["O", 0.7457, 0.7867, 0.8529], ["Tm", 0.1309, 0.6376, 0.8614], ["O", 0.5089, 0.5148, 0.9626], ["La", 0.746, 0.2213, 0.8113], ["O", 0.1701, 0.3393, 0.964], ["Tm", 0.9606, 0.6149, 0.9327], ["O", 0.6458, 0.991, 0.6989], ["Tm", 0.3151, 0.2724, 0.873], ["O", 0.1631, 0.823, 0.6413], ["O", 0.1702, 0.3285, 0.6398], ["O", 0.4405, 0.1396, 0.6947], ["O", 0.0123, 0.4998, 0.9638], ["O", 0.1266, 0.1145, 0.8985], ["La", 0.6, 0.9996, 0.9271], ["O", 0.2499, 0.0858, 0.8423], ["O", 0.6618, 0.2301, 0.8579], ["La", 0.9567, 0.6411, 0.6751], ["O", 0.9896, 0.8491, 0.7964], ["O", 0.1781, 0.6858, 0.792], ["O", 0.2105, 0.0343, 0.748], ["O", 0.4879, 0.9995, 0.9657], ["O", 0.8323, 0.6914, 0.6409], ["Tm", 0.8052, 0.1164, 0.7304], ["O", 0.3468, 0.1969, 0.64], ["La", 0.28, 0.5465, 0.9309], ["Tm", 0.6549, 0.1656, 0.6696], ["O", 0.7309, 0.5081, 0.9107], ["O", 0.0118, 0.0082, 0.9621], ["O", 0.1526, 0.8231, 0.9617], ["O", 0.0798, 0.5407, 0.9025], ["La", 0.5556, 0.6673, 0.7391], ["O", 0.0394, 0.8851, 0.6923], ["O", 0.2489, 0.2533, 0.7882], ["O", 0.9661, 0.8105, 0.9138], ["Tm", 0.2065, 0.0362, 0.7966], ["O", 0.3982, 0.7879, 0.7473], ["O", 0.4999, 0.5199, 0.6381], ["La", 0.8541, 0.9448, 0.67], ["Tm", 0.1673, 0.6172, 0.7463], ["La", 0.7294, 0.7456, 0.9314], ["O", 0.6597, 0.3286, 0.9632], ["La", 0.5047, 0.405, 0.6748], ["O", 0.8345, 0.1623, 0.644], ["Tm", 0.1941, 0.9955, 0.93], ["La", 0.4983, 0.6491, 0.8645], ["O", 0.5268, 0.6707, 0.7925], ["Tm", 0.407, 0.8028, 0.7997], ["La", 0.4152, 0.0155, 0.8577]]}, "structure_after_r2scan": {"lattice_angstrom": [[9.228, 5.328, 0.0], [-9.228, 5.328, 0.0], [0.0, 0.0, 45.334]], "sites_fractional": [["Si", 0.9979, 0.4956, 0.6041], ["Si", 0.1613, 0.8256, 0.6032], ["Si", 0.0091, 0.002, 0.6033], ["Si", 0.1684, 0.333, 0.6038], ["Si", 0.3262, 0.6619, 0.6021], ["Si", 0.3351, 0.1737, 0.6042], ["Si", 0.4986, 0.5063, 0.6037], ["Si", 0.6626, 0.832, 0.6052], ["Si", 0.492, 0.9948, 0.6061], ["Si", 0.6673, 0.3335, 0.6063], ["Si", 0.8311, 0.6698, 0.6051], ["Si", 0.835, 0.164, 0.6064], ["C", 0.1617, 0.6624, 0.5891], ["C", 0.3297, 0.0001, 0.5917], ["C", 0.1696, 0.169, 0.5894], ["C", 0.3319, 0.4992, 0.5892], ["C", 0.4968, 0.8327, 0.591], ["C", 0.5032, 0.3378, 0.5914], ["C", 0.6661, 0.6691, 0.5905], ["C", 0.8348, 0.9984, 0.5921], ["C", 0.6648, 0.1636, 0.593], ["C", 0.8317, 0.5003, 0.5918], ["C", 0.9987, 0.8314, 0.5899], ["C", 0.9983, 0.3297, 0.5909], ["Si", 0.1652, 0.6655, 0.5483], ["Si", 0.3326, 0.0, 0.5493], ["Si", 0.1673, 0.1672, 0.5485], ["Si", 0.333, 0.4995, 0.5484], ["Si", 0.4997, 0.8335, 0.5492], ["Si", 0.5009, 0.3344, 0.5493], ["Si", 0.6668, 0.6673, 0.549], ["Si", 0.8336, 0.9997, 0.5496], ["Si", 0.6664, 0.166, 0.55], ["Si", 0.8327, 0.5001, 0.5496], ["Si", 0.9994, 0.8326, 0.5487], ["Si", 0.9994, 0.3323, 0.5492], ["C", 0.1667, 0.5, 0.5352], ["C", 0.3333, 0.8333, 0.5352], ["C", 0.1667, 1.0, 0.5352], ["C", 0.3333, 0.3333, 0.5352], ["C", 0.5, 0.6667, 0.5352], ["C", 0.5, 0.1667, 0.5352], ["C", 0.6667, 0.5, 0.5352], ["C", 0.8333, 0.8333, 0.5352], ["C", 0.6667, 1.0, 0.5352], ["C", 0.8333, 0.3333, 0.5352], ["C", 0.0, 0.6667, 0.5352], ["C", 0.0, 0.1667, 0.5352], ["Si", 0.1667, 0.5, 0.4934], ["Si", 0.3333, 0.8333, 0.4934], ["Si", 0.1667, 1.0, 0.4934], ["Si", 0.3333, 0.3333, 0.4934], ["Si", 0.5, 0.6667, 0.4934], ["Si", 0.5, 0.1667, 0.4934], ["Si", 0.6667, 0.5, 0.4934], ["Si", 0.8333, 0.8333, 0.4934], ["Si", 0.6667, 1.0, 0.4934], ["Si", 0.8333, 0.3333, 0.4934], ["Si", 0.0, 0.6667, 0.4934], ["Si", 0.0, 0.1667, 0.4934], ["C", 0.1667, 0.6667, 0.4795], ["C", 0.3333, 0.0, 0.4795], ["C", 0.1667, 0.1667, 0.4795], ["C", 0.3333, 0.5, 0.4795], ["C", 0.5, 0.8333, 0.4795], ["C", 0.5, 0.3333, 0.4795], ["C", 0.6667, 0.6667, 0.4795], ["C", 0.8333, 0.0, 0.4795], ["C", 0.6667, 0.1667, 0.4795], ["C", 0.8333, 0.5, 0.4795], ["C", 0.0, 0.8333, 0.4795], ["C", 0.0, 0.3333, 0.4795], ["Si", 0.1667, 0.6667, 0.4379], ["Si", 0.3333, 0.0, 0.4379], ["Si", 0.1667, 0.1667, 0.4379], ["Si", 0.3333, 0.5, 0.4379], ["Si", 0.5, 0.8333, 0.4379], ["Si", 0.5, 0.3333, 0.4379], ["Si", 0.6667, 0.6667, 0.4379], ["Si", 0.8333, 0.0, 0.4379], ["Si", 0.6667, 0.1667, 0.4379], ["Si", 0.8333, 0.5, 0.4379], ["Si", 0.0, 0.8333, 0.4379], ["Si", 0.0, 0.3333, 0.4379], ["C", 1.0, 0.5, 0.4241], ["C", 0.1667, 0.8333, 0.4241], ["C", 0.0, 0.0, 0.4241], ["C", 0.1667, 0.3333, 0.4241], ["C", 0.3333, 0.6667, 0.4241], ["C", 0.3333, 0.1667, 0.4241], ["C", 0.5, 0.5, 0.4241], ["C", 0.6667, 0.8333, 0.4241], ["C", 0.5, 1.0, 0.4241], ["C", 0.6667, 0.3333, 0.4241], ["C", 0.8333, 0.6667, 0.4241], ["C", 0.8333, 0.1667, 0.4241], ["Si", 1.0, 0.5, 0.3823], ["Si", 0.1667, 0.8333, 0.3823], ["Si", 0.0, 0.0, 0.3823], ["Si", 0.1667, 0.3333, 0.3823], ["Si", 0.3333, 0.6667, 0.3823], ["Si", 0.3333, 0.1667, 0.3823], ["Si", 0.5, 0.5, 0.3823], ["Si", 0.6667, 0.8333, 0.3823], ["Si", 0.5, 1.0, 0.3823], ["Si", 0.6667, 0.3333, 0.3823], ["Si", 0.8333, 0.6667, 0.3823], ["Si", 0.8333, 0.1667, 0.3823], ["C", 0.1667, 0.6667, 0.3684], ["C", 0.3333, 0.0, 0.3684], ["C", 0.1667, 0.1667, 0.3684], ["C", 0.3333, 0.5, 0.3684], ["C", 0.5, 0.8333, 0.3684], ["C", 0.5, 0.3333, 0.3684], ["C", 0.6667, 0.6667, 0.3684], ["C", 0.8333, 0.0, 0.3684], ["C", 0.6667, 0.1667, 0.3684], ["C", 0.8333, 0.5, 0.3684], ["C", 0.0, 0.8333, 0.3684], ["C", 0.0, 0.3333, 0.3684], ["H", 0.1667, 0.6667, 0.3448], ["H", 0.3333, 0.0, 0.3448], ["H", 0.1667, 0.1667, 0.3448], ["H", 0.3333, 0.5, 0.3448], ["H", 0.5, 0.8333, 0.3448], ["H", 0.5, 0.3333, 0.3448], ["H", 0.6667, 0.6667, 0.3448], ["H", 0.8333, 0.0, 0.3448], ["H", 0.6667, 0.1667, 0.3448], ["H", 0.8333, 0.5, 0.3448], ["H", 0.0, 0.8333, 0.3448], ["H", 0.0, 0.3333, 0.3448], ["Si", 0.0036, 0.4983, 0.9999], ["Si", 0.1658, 0.829, 0.9981], ["Si", 0.0061, 0.0007, 0.9983], ["Si", 0.1669, 0.333, 0.9997], ["Si", 0.3368, 0.6704, 0.0014], ["Si", 0.3345, 0.1679, 0.999], ["Si", 0.4991, 0.5003, 0.9984], ["Si", 0.6673, 0.8346, 0.0086], ["Si", 0.499, 0.0025, 0.0006], ["Si", 0.6681, 0.3332, 0.9988], ["Si", 0.8371, 0.6652, 1.0], ["Si", 0.8283, 0.166, 0.9989], ["C", 0.1684, 0.667, 0.0141], ["C", 0.3307, 0.9989, 0.0132], ["C", 0.168, 0.1669, 0.0134], ["C", 0.3343, 0.5005, 0.0136], ["C", 0.5023, 0.8372, 0.0155], ["C", 0.5011, 0.3351, 0.013], ["C", 0.6675, 0.6659, 0.0133], ["C", 0.8372, 0.0015, 0.0128], ["C", 0.666, 0.167, 0.0141], ["C", 0.8352, 0.4991, 0.0137], ["C", 0.0015, 0.8336, 0.0132], ["C", 0.9983, 0.3294, 0.0135], ["Si", 0.1663, 0.6667, 0.0553], ["Si", 0.3323, 0.9999, 0.0549], ["Si", 0.1672, 0.1665, 0.055], ["Si", 0.3329, 0.499, 0.0552], ["Si", 0.4998, 0.8342, 0.0569], ["Si", 0.4995, 0.3332, 0.0548], ["Si", 0.6665, 0.6655, 0.0561], ["Si", 0.8349, 0.0011, 0.056], ["Si", 0.6667, 0.1676, 0.0553], ["Si", 0.834, 0.4996, 0.0551], ["Si", 0.0013, 0.8336, 0.0549], ["Si", 0.9993, 0.3327, 0.0551], ["C", 0.1667, 0.5, 0.0693], ["C", 0.3333, 0.8333, 0.0693], ["C", 0.1667, 1.0, 0.0693], ["C", 0.3333, 0.3333, 0.0693], ["C", 0.5, 0.6667, 0.0693], ["C", 0.5, 0.1667, 0.0693], ["C", 0.6667, 0.5, 0.0693], ["C", 0.8333, 0.8333, 0.0693], ["C", 0.6667, 1.0, 0.0693], ["C", 0.8333, 0.3333, 0.0693], ["C", 0.0, 0.6667, 0.0693], ["C", 0.0, 0.1667, 0.0693], ["Si", 0.1667, 0.5, 0.1111], ["Si", 0.3333, 0.8333, 0.1111], ["Si", 0.1667, 1.0, 0.1111], ["Si", 0.3333, 0.3333, 0.1111], ["Si", 0.5, 0.6667, 0.1111], ["Si", 0.5, 0.1667, 0.1111], ["Si", 0.6667, 0.5, 0.1111], ["Si", 0.8333, 0.8333, 0.1111], ["Si", 0.6667, 1.0, 0.1111], ["Si", 0.8333, 0.3333, 0.1111], ["Si", 0.0, 0.6667, 0.1111], ["Si", 0.0, 0.1667, 0.1111], ["C", 0.1667, 0.6667, 0.125], ["C", 0.3333, 0.0, 0.125], ["C", 0.1667, 0.1667, 0.125], ["C", 0.3333, 0.5, 0.125], ["C", 0.5, 0.8333, 0.125], ["C", 0.5, 0.3333, 0.125], ["C", 0.6667, 0.6667, 0.125], ["C", 0.8333, 0.0, 0.125], ["C", 0.6667, 0.1667, 0.125], ["C", 0.8333, 0.5, 0.125], ["C", 0.0, 0.8333, 0.125], ["C", 0.0, 0.3333, 0.125], ["Si", 0.1667, 0.6667, 0.1666], ["Si", 0.3333, 0.0, 0.1666], ["Si", 0.1667, 0.1667, 0.1666], ["Si", 0.3333, 0.5, 0.1666], ["Si", 0.5, 0.8333, 0.1666], ["Si", 0.5, 0.3333, 0.1666], ["Si", 0.6667, 0.6667, 0.1666], ["Si", 0.8333, 0.0, 0.1666], ["Si", 0.6667, 0.1667, 0.1666], ["Si", 0.8333, 0.5, 0.1666], ["Si", 0.0, 0.8333, 0.1666], ["Si", 0.0, 0.3333, 0.1666], ["C", 1.0, 0.5, 0.1804], ["C", 0.1667, 0.8333, 0.1804], ["C", 0.0, 0.0, 0.1804], ["C", 0.1667, 0.3333, 0.1804], ["C", 0.3333, 0.6667, 0.1804], ["C", 0.3333, 0.1667, 0.1804], ["C", 0.5, 0.5, 0.1804], ["C", 0.6667, 0.8333, 0.1804], ["C", 0.5, 1.0, 0.1804], ["C", 0.6667, 0.3333, 0.1804], ["C", 0.8333, 0.6667, 0.1804], ["C", 0.8333, 0.1667, 0.1804], ["Si", 1.0, 0.5, 0.2222], ["Si", 0.1667, 0.8333, 0.2222], ["Si", 0.0, 0.0, 0.2222], ["Si", 0.1667, 0.3333, 0.2222], ["Si", 0.3333, 0.6667, 0.2222], ["Si", 0.3333, 0.1667, 0.2222], ["Si", 0.5, 0.5, 0.2222], ["Si", 0.6667, 0.8333, 0.2222], ["Si", 0.5, 1.0, 0.2222], ["Si", 0.6667, 0.3333, 0.2222], ["Si", 0.8333, 0.6667, 0.2222], ["Si", 0.8333, 0.1667, 0.2222], ["C", 0.1667, 0.6667, 0.2361], ["C", 0.3333, 0.0, 0.2361], ["C", 0.1667, 0.1667, 0.2361], ["C", 0.3333, 0.5, 0.2361], ["C", 0.5, 0.8333, 0.2361], ["C", 0.5, 0.3333, 0.2361], ["C", 0.6667, 0.6667, 0.2361], ["C", 0.8333, 0.0, 0.2361], ["C", 0.6667, 0.1667, 0.2361], ["C", 0.8333, 0.5, 0.2361], ["C", 0.0, 0.8333, 0.2361], ["C", 0.0, 0.3333, 0.2361], ["H", 0.1667, 0.6667, 0.2597], ["H", 0.3333, 0.0, 0.2597], ["H", 0.1667, 0.1667, 0.2597], ["H", 0.3333, 0.5, 0.2597], ["H", 0.5, 0.8333, 0.2597], ["H", 0.5, 0.3333, 0.2597], ["H", 0.6667, 0.6667, 0.2597], ["H", 0.8333, 0.0, 0.2597], ["H", 0.6667, 0.1667, 0.2597], ["H", 0.8333, 0.5, 0.2597], ["H", 0.0, 0.8333, 0.2597], ["H", 0.0, 0.3333, 0.2597], ["O", 0.6155, 0.9359, 0.8178], ["O", 0.3546, 0.7212, 0.8457], ["La", 0.2479, 0.2529, 0.736], ["O", 0.8124, 0.1468, 0.9631], ["La", 0.492, 0.4077, 0.8033], ["O", 0.5131, 0.4004, 0.7497], ["O", 0.3647, 0.6965, 0.9667], ["O", 0.4088, 0.1414, 0.9037], ["O", 0.2835, 0.3971, 0.8392], ["O", 0.7586, 0.6174, 0.7121], ["O", 0.9729, 0.4032, 0.8274], ["O", 0.5071, 0.752, 0.9076], ["Tm", 0.2669, 0.9985, 0.6646], ["O", 0.473, 0.9864, 0.643], ["O", 0.8332, 0.661, 0.9642], ["La", 0.9767, 0.822, 0.7398], ["O", 0.3977, 0.4971, 0.703], ["La", 0.014, 0.8672, 0.8659], ["O", 0.8221, 0.2896, 0.7034], ["La", 0.9921, 0.1773, 0.9296], ["O", 0.9925, 0.484, 0.6402], ["O", 0.1665, 0.6011, 0.6967], ["Tm", 0.7412, 0.428, 0.8664], ["O", 0.3053, 0.6489, 0.6375], ["O", 0.3781, 0.9587, 0.7953], ["O", 0.001, 0.1282, 0.7064], ["O", 0.6652, 0.3286, 0.6433], ["O", 0.6541, 0.8324, 0.6417], ["O", 0.0388, 0.0081, 0.639], ["La", 0.4432, 0.9976, 0.7412], ["O", 0.2012, 0.8188, 0.8786], ["O", 0.9766, 0.5983, 0.7514], ["O", 0.74, 0.4252, 0.7942], ["Tm", 0.5172, 0.3398, 0.9343], ["O", 0.3351, 0.1703, 0.9627], ["La", 0.7369, 0.4003, 0.7409], ["O", 0.7913, 0.8817, 0.7498], ["O", 0.1274, 0.3681, 0.7534], ["O", 0.6768, 0.1553, 0.758], ["La", 0.0554, 0.3517, 0.6754], ["Tm", 0.9654, 0.5869, 0.8022], ["O", 0.4106, 0.437, 0.903], ["Tm", 0.122, 0.3466, 0.8041], ["La", 0.786, 0.8754, 0.8067], ["O", 0.9428, 0.6198, 0.8495], ["La", 0.4359, 0.7102, 0.674], ["O", 0.7887, 0.9696, 0.917], ["O", 0.5487, 0.4117, 0.8518], ["O", 0.9266, 0.1313, 0.8011], ["O", 0.758, 0.7716, 0.8546], ["Tm", 0.1306, 0.5993, 0.8617], ["O", 0.5079, 0.5105, 0.9621], ["La", 0.7465, 0.1916, 0.8125], ["O", 0.1689, 0.3345, 0.9637], ["Tm", 0.9621, 0.6044, 0.9329], ["O", 0.6473, 0.9704, 0.7015], ["Tm", 0.3176, 0.2559, 0.8726], ["O", 0.155, 0.8099, 0.6393], ["O", 0.1753, 0.3305, 0.6394], ["O", 0.459, 0.1341, 0.6957], ["O", 0.0146, 0.498, 0.9646], ["O", 0.1267, 0.1078, 0.8981], ["La", 0.5987, 0.0018, 0.9253], ["O", 0.2608, 0.0698, 0.8421], ["O", 0.659, 0.1978, 0.86], ["La", 0.9737, 0.6352, 0.6733], ["O", 0.002, 0.8237, 0.7967], ["O", 0.1778, 0.5986, 0.793], ["O", 0.2243, 0.0148, 0.7479], ["O", 0.4917, 0.9942, 0.9651], ["O", 0.832, 0.6833, 0.6414], ["Tm", 0.8167, 0.0951, 0.7326], ["O", 0.3462, 0.1897, 0.6407], ["La", 0.2942, 0.5421, 0.9316], ["Tm", 0.6571, 0.1419, 0.6704], ["O", 0.7376, 0.4955, 0.9098], ["O", 0.016, 0.0082, 0.9619], ["O", 0.1529, 0.8191, 0.9619], ["O", 0.0778, 0.5109, 0.9037], ["La", 0.5705, 0.6491, 0.7396], ["O", 0.0705, 0.8761, 0.6922], ["O", 0.2545, 0.2359, 0.7866], ["O", 0.9737, 0.8027, 0.9134], ["Tm", 0.2131, 0.0163, 0.7963], ["O", 0.3987, 0.7546, 0.7478], ["O", 0.4977, 0.5245, 0.6398], ["La", 0.8652, 0.9212, 0.6705], ["Tm", 0.1707, 0.5796, 0.744], ["La", 0.7349, 0.7377, 0.9272], ["O", 0.6648, 0.3284, 0.9633], ["La", 0.5175, 0.3905, 0.6726], ["O", 0.8365, 0.1578, 0.6434], ["Tm", 0.1926, 0.9961, 0.9322], ["La", 0.5064, 0.6325, 0.8638], ["O", 0.5405, 0.6483, 0.7928], ["Tm", 0.4071, 0.765, 0.7995], ["La", 0.415, 0.9842, 0.8575]]}, "definitions": "The barrier for holes is the channel's valence edge less the insulator's, and that for electrons is the insulator's conduction edge less the channel's. By our own rule, the glass's valence edge passes over one filled level for every 20 anions, which in oxides usually puts it 0.2 to 0.7 eV under the highest, and with nitrogen can put it further. Its conduction edge passes over up to as many empty levels that are spread over fewer than ten atoms.", "run_times": ["r²SCAN and HSE06 on the channel's crystal in our DFT code (8 atoms): 8 s on 16 vCPUs (Intel Xeon).", "melt, quench and vibrations of the glass with PET-MAD, 6 runs (95 atoms): 952 to 1,703 s each on 4 vCPUs (AMD EPYC, Intel Xeon).", "r²SCAN relaxation of the glass in our DFT code, 6 runs (95 atoms): 260 to 1,126 s each on 16 vCPUs (Intel Xeon).", "levels of the glass in our DFT code, once with HSE06 and twice with dielectric-dependent PBE0, 6 runs (95 atoms): 362 to 819 s each on 16 vCPUs (Intel Xeon).", "melt and quench of the insulator on the channel with PET-MAD, 10 runs (265 atoms): 527 to 1,507 s each on 16 vCPUs (AMD EPYC, Intel Xeon).", "r²SCAN relaxation of the stack in our DFT code, 10 runs (361 atoms): 283 to 789 s each on 16 vCPUs (Intel Xeon)."]}